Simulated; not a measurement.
{"formula": "La2O2(CO3)", "space_group": "Ama2", "property": "band gap under pressure", "method": {"name": "r²SCAN, from cells of slightly less and more volume with the shape and atoms relaxed, at 0 K", "program": "dft", "known_error": "In our tests of r²SCAN on nine mostly stiff crystals without moments, the gap's dE/d ln V was on average 1.0 eV from the measured one and its dE/dP 7 meV per GPa, though a soft crystal's error per GPa can be many times that."}, "notes": ["The remaining notes are on the crystal's structure and ground state.", "The gap in r²SCAN is typically 20 to 30% too narrow, by our tests."], "values": {"gap_slope_with_pressure_meV_per_GPa": 11.3, "gap_slope_with_log_volume_eV": -1.27, "least_direct_gap_slope_with_log_volume_eV": -1.28, "hydrostatic_bulk_modulus_GPa": 113}, "structure": {"cell": {"a": 16.006, "b": 7.002, "c": 4.115}, "sites": [["La", "8c", 0.0953, 0.1672, 0], ["C", "4b", 0.25, 0.0358, 0.3905], ["O", "4b", 0.25, 0.1223, 0.1177], ["O", "8c", 0.0568, 0.3325, 0.5013], ["O", "8c", 0.179, 0.4941, 0.0213]], "relaxed_in": "r²SCAN", "starting_structure": "a calculated one from the Materials Project"}, "ground_state": {"method": "r²SCAN", "program": "dft", "energy_above_hull_meV_per_atom": 23, "band_gap_eV": 4.37, "magnetic_order": "none"}, "notes_on_the_results": {"notes": ["With 2% less and more volume (steps of 0.02 in ln V), and the shape and atoms relaxed, the pressure changes by +2.36 and −2.14 GPa, which is a bulk modulus of 113 GPa. Each 1% of volume changes a by 0.17%, b by 0.43% and c by 0.40%.", "The r²SCAN gap changes by +24 meV when squeezed and by −27 meV when stretched, so dE/d ln V is −1.27 eV and dE/dP is 11.3 meV per GPa.", "The gap stays direct, so the least direct gap has nearly the same slope.", "The remaining notes are on the crystal's structure and ground state.", "The crystal lies 23 meV per atom above another structure of this formula, one from the Materials Project in space group C2/c."]}, "run_times": {"this_property": ["r²SCAN relaxation in a fixed cell, 6 runs (16 atoms, 200 k-points): from 20 s (4 steps) to 44 s (6 steps) on 16 vCPUs, summing to 3.0 min.", "r²SCAN single point with band energies, 3 runs (16 atoms, 48 k-points): from 35 s (bands at 32 k-points) to 41 s (bands at 50 k-points) on 4 vCPUs (Intel Xeon), summing to 1.9 min.", "Together these used 55 vCPU-minutes."]}}